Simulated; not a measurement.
{"guest": "In", "face": "Ru(10-11)", "about": "In in place of Ru, from the face inwards. That bears on whether it gathers at the face of a growing film of Ru, or is buried in it. The face was cut from the crystal with a = 2.71, c = 4.28 Å.", "method": "Plane-wave PAW DFT in VASP 6.6.1, with its usual datasets at 450 eV. rev-vdW-DF2 made the structures, from the proposals of the learned potential PET-MAD. RPBE, BEEF-vdW and r²SCAN+rVV10 are single points on those, with all lengths scaled to each one's own lattice. The face is an ideal one, in a small cell with no other defect, and energies are electronic unless they say otherwise. The slab is Ru60, 10.5 Å thick with its lowest 20 atoms held, in a cell of 0.66 nm² by 24.1 Å. Its k-mesh is 3×3 for structures and 4×4 shifted for energies, which are extrapolated from a Gaussian smearing of 0.2 eV, and have a dipole correction. The slab's runs have no spin, and each state was tested for a magnet from one start in rev-vdW-DF2. Against rev-vdW-DF2's, lengths are +0.9% in RPBE, +0.8% in BEEF-vdW, -0.3% in r²SCAN+rVV10. The guest is counted from InH3 less 3/2 H2, in the gas, and the atom that it replaces from solid Ru.", "search": "One Ru atom was replaced in each of 4 of its planes. At each site, PET-MAD relaxed 32 starts up to 1.5 Å off the site, and DFT the lowest one or two that stayed within 2.4 Å of it and left the other atoms on theirs. Any structure in which whole planes of the film had slid was set aside, even if lower, since these values are for the unfaulted film. The guest may be lower between the atoms, on top of the face, or where a neighbour has filled the site, none of which is sought here, and nor is any barrier.", "known_errors": ["Our check against measurements, mostly quoted ones, had only lone atoms in pure metals, with no halogen and only two on a lattice site. It added the interstitials' zero-point energies. For the deepest H's energy against the enthalpy of solution in the bulk, in 14 cases (H), rev-vdW-DF2 was off by a mean 0.11 eV (24% of their mean size), and by 21% in the changes between them, which met our mark. The first figure is 42% in RPBE, 52% in BEEF-vdW and 23% in r²SCAN+rVV10. For the face's state against the deepest, beside the enthalpy of segregation, in 15 cases (C, S, Si and H), rev-vdW-DF2 was off by a mean 0.29 eV (23% of their mean size), and by 56% in the changes between them, which missed our mark. The first figure is 25% in RPBE, 25% in BEEF-vdW and 30% in r²SCAN+rVV10. Those on a lattice site were off by 0.70 eV (50%) and 0.75 eV (79%), against measurements that we had marked beforehand as weak.", "In random samples, the differences between a case's states and tops moved by a mean 0.01 eV (1% of their mean size) and at most 0.10 eV, in 174 cases, with two more k-points each way in rev-vdW-DF2. Lone atoms' formation energies then moved by a mean 0.01 eV (1% of their mean size) and at most 0.14 eV, in 171 cases. The Bader charges' grid wasn't tested.", "Our DFT code, a second code with its own datasets, differed on the energies between states and tops by a mean 0.02 eV (1% of their mean size) and at most 0.14 eV, in 122 cases, and in r²SCAN+rVV10 by a mean 0.02 eV (1% of their mean size) and at most 0.15 eV, in 122 cases. It didn't repeat the formation energies.", "On lattice sites, a larger slab moved those differences in rev-vdW-DF2 by a mean 0.11 eV (13% of their mean size) and at most 0.53 eV, in 18 cases, and the formation energies by a mean 0.09 eV (5% of their mean size) and at most 0.59 eV, in 20 cases.", "Between the atoms, a larger slab moved those differences in rev-vdW-DF2 by a mean 0.08 eV (4% of their mean size) and at most 0.37 eV, in 9 cases, and the formation energies by a mean 0.05 eV (4% of their mean size) and at most 0.20 eV, in 9 cases.", "With three times the starts, on the same potential, 1 of 119 states and 1 of 15 tops were new or over 0.05 eV lower."], "sites": [{"site_under_the_outermost_atoms_Å": 0.0, "the_guest_lies": "in the site", "formation_energy_eV": {"rev-vdW-DF2": -3.58, "RPBE": -3.0, "BEEF-vdW": -3.37, "r²SCAN+rVV10": -3.69, "range": "0.69 eV, 20% of their mean size", "signs": "agree"}, "energy_over_that_at_4.4_Å_eV": {"rev-vdW-DF2": -2.57, "RPBE": -2.41, "BEEF-vdW": -2.39, "r²SCAN+rVV10": -2.58, "range": "0.19 eV, 8% of their mean size", "signs": "agree"}, "in_rev-vdW-DF2": {"move_off_the_site_Å": 0.58, "height_over_the_clean_face's_outermost_atoms_Å": 0.56, "nearest_neighbours_Å": {"Ru": [2.75, 2.82, 2.82, 2.83, 2.83, 3.06, 3.06, 3.12]}, "bader_charge_e": 0.36, "largest_move_of_a_film_atom_Å": 0.1, "it_and_its_neighbours_Å": "In 0.00 0.00 0.56; Ru 1.53 2.13 -0.27; Ru 2.17 -1.71 0.01; Ru -2.31 1.52 0.01; Ru -0.26 -2.69 -0.30; Ru -2.46 -1.10 -0.30; Ru 1.69 0.03 -1.98; Ru -0.51 1.61 -1.98; Ru -0.73 -1.02 -2.30"}}, {"site_under_the_outermost_atoms_Å": 0.3, "the_guest_lies": "in the site", "formation_energy_eV": {"rev-vdW-DF2": -3.23, "RPBE": -2.69, "BEEF-vdW": -3.04, "r²SCAN+rVV10": -3.34, "range": "0.65 eV, 21% of their mean size", "signs": "agree"}, "energy_over_that_at_4.4_Å_eV": {"rev-vdW-DF2": -2.22, "RPBE": -2.09, "BEEF-vdW": -2.06, "r²SCAN+rVV10": -2.23, "range": "0.17 eV, 8% of their mean size", "signs": "agree"}, "in_rev-vdW-DF2": {"move_off_the_site_Å": 0.75, "height_over_the_clean_face's_outermost_atoms_Å": 0.44, "nearest_neighbours_Å": {"Ru": [2.68, 2.77, 2.77, 2.83, 2.83, 3.09, 3.09]}, "bader_charge_e": 0.39, "largest_move_of_a_film_atom_Å": 0.11, "it_and_its_neighbours_Å": "In 0.00 0.00 0.44; Ru -1.54 -2.14 -0.01; Ru 2.46 1.19 0.00; Ru 0.35 2.71 0.01; Ru 2.31 -1.46 -0.29; Ru -2.12 1.73 -0.29; Ru 0.26 -1.92 -1.96; Ru -1.91 -0.36 -1.96"}}, {"site_under_the_outermost_atoms_Å": 2.3, "the_guest_lies": "in the site", "formation_energy_eV": {"rev-vdW-DF2": -0.73, "RPBE": -0.31, "BEEF-vdW": -0.73, "r²SCAN+rVV10": -0.82, "range": "0.51 eV, 79% of their mean size", "signs": "agree"}, "energy_over_that_at_4.4_Å_eV": {"rev-vdW-DF2": 0.28, "RPBE": 0.29, "BEEF-vdW": 0.26, "r²SCAN+rVV10": 0.3, "range": "0.04 eV, 14% of their mean size", "signs": "agree"}, "in_rev-vdW-DF2": {"move_off_the_site_Å": 0.01, "height_over_the_clean_face's_outermost_atoms_Å": -2.29, "nearest_neighbours_Å": {"Ru": [2.72, 2.72, 2.73, 2.73, 2.73, 2.73, 2.73, 2.73, 2.76, 2.76, 2.78, 2.78]}, "bader_charge_e": 0.58, "largest_move_of_a_film_atom_Å": 0.18, "it_and_its_neighbours_Å": "In 0.00 0.00 -2.29; Ru -1.57 -2.18 -1.92; Ru 0.71 0.99 0.15; Ru 0.24 2.69 -1.90; Ru 2.47 1.08 -1.90; Ru -2.02 -0.43 -4.07; Ru 0.23 -2.05 -4.07; Ru -1.75 -0.05 -0.19; Ru 0.51 -1.68 -0.19; Ru -2.23 1.63 -2.25; Ru 2.25 -1.60 -2.25; Ru -0.44 1.75 -4.40; Ru 1.80 0.13 -4.40"}}, {"site_under_the_outermost_atoms_Å": 4.4, "the_guest_lies": "in the site", "formation_energy_eV": {"rev-vdW-DF2": -1.01, "RPBE": -0.6, "BEEF-vdW": -0.98, "r²SCAN+rVV10": -1.11, "range": "0.51 eV, 55% of their mean size", "signs": "agree"}, "in_rev-vdW-DF2": {"move_off_the_site_Å": 0.04, "height_over_the_clean_face's_outermost_atoms_Å": -4.33, "nearest_neighbours_Å": {"Ru": [2.72, 2.72, 2.72, 2.73, 2.73, 2.75, 2.77, 2.77, 2.78, 2.78, 2.79, 2.79]}, "bader_charge_e": 0.52, "largest_move_of_a_film_atom_Å": 0.15, "it_and_its_neighbours_Å": "In 0.00 0.00 -4.33; Ru 2.47 1.07 -3.98; Ru 0.23 2.68 -3.98; Ru -1.58 -2.19 -4.01; Ru -2.03 -0.45 -6.11; Ru 0.21 -2.07 -6.11; Ru 0.68 0.95 -1.84; Ru 2.25 -1.62 -4.34; Ru -2.25 1.62 -4.34; Ru -0.45 1.73 -6.46; Ru 1.78 0.12 -6.46; Ru 0.44 -1.74 -2.19; Ru -1.80 -0.13 -2.19"}}], "run_times": ["rev-vdW-DF2 single points on a crystal at several volumes in VASP (2 atoms): 370 s on 16 vCPUs (AMD EPYC).", "RPBE single points on a crystal at several volumes in VASP (2 atoms): 45 s on 16 vCPUs (AMD EPYC).", "BEEF-vdW single points on a crystal at several volumes in VASP (2 atoms): 384 s on 16 vCPUs (AMD EPYC).", "r²SCAN+rVV10 single points on a crystal at several volumes in VASP (2 atoms): 132 s on 16 vCPUs (AMD EPYC).", "a search with the learned potential PET-MAD, 5 runs (60 atoms): 32 to 65 s each on 16 vCPUs (AMD EPYC, Intel Xeon).", "rev-vdW-DF2 relaxation of a slab in VASP, with the learned potential PET-MAD choosing the steps, 6 runs (60 atoms): 849 to 1,648 s each on 16 vCPUs (AMD EPYC, Intel Xeon).", "rev-vdW-DF2 single point on a slab in VASP, with Bader's charges by critic2, 5 runs (60 atoms): 927 to 1,245 s each on 16 vCPUs (AMD EPYC, Intel Xeon).", "RPBE, BEEF-vdW and r²SCAN+rVV10 single points on a slab in VASP, 5 runs (60 atoms): 3,771 to 7,334 s each on 16 vCPUs (AMD EPYC, Intel Xeon).", "rev-vdW-DF2 test for spin in VASP, 5 runs (60 atoms): 2,128 to 3,811 s each on 16 vCPUs (AMD EPYC, Intel Xeon).", "rev-vdW-DF2 relaxation of a molecule, and its single points in four functionals, in VASP, 2 runs (2 to 4 atoms): 132 to 344 s each on 16 vCPUs (AMD EPYC)."]}